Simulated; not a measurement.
{"formula": "VMn3P4", "space_group": "Pm", "property": "band gap", "method": {"name": "HSE06, without phonons or spin–orbit coupling", "program": "dft", "known_error": "In our tests HSE06 closed several narrow gaps, of up to 0.3 eV, and an optical one of 0.75 eV. A zero can also be false where the real crystal has a lower symmetry."}, "notes": ["The run keeps the crystal's symmetry, so it could miss a gap that needs orbitals or charges to order.", "The remaining notes are on the crystal's structure and ground state.", "r²SCAN can give a metal moments that are too large, or that the real one lacks, and can choose the wrong order."], "structure": {"cell": {"a": 5.401, "b": 3.283, "c": 6.008, "beta": 90.09}, "sites": [["V", "1a", 0, 0, 0], ["Mn", "1a", 0.4991, 0, 0.0904], ["Mn", "1b", 0.4895, 0.5, 0.5052], ["Mn", "1b", 0.9895, 0.5, 0.5897], ["P", "1a", 0.2003, 0, 0.3724], ["P", "1a", 0.6954, 0, 0.7177], ["P", "1b", 0.2944, 0.5, 0.872], ["P", "1b", 0.7845, 0.5, 0.2242]], "relaxed_in": "r²SCAN", "starting_structure": "a calculated one from the Materials Project"}, "values": {"band_gap_eV": 0.0}, "ground_state": {"method": "r²SCAN", "program": "dft", "energy_above_hull_meV_per_atom": 10, "band_gap_eV": 0.0, "magnetic_order": "antiferromagnetic"}, "run_times": {"this_property": ["HSE06 single point with band energies (16 atoms, 70 k-points, bands at 14 k-points, spin-polarised): 90 s on 16 vCPUs (AMD EPYC).", "HSE06 single point (16 atoms, 70 k-points, spin-polarised): 42 s on 16 vCPUs (AMD EPYC).", "Together these used 35 vCPU-minutes."]}}